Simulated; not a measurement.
{"formula": "LiCeCd6", "space_group": "P4/mmm", "property": "magnetic ground state among collinear orders", "method": {"name": "r²SCAN", "program": "dft", "known_error": "On compounds of Ce, Yb and the actinides in our tests, it told rightly whether a magnet has a net moment or is an antiferromagnet in 29 of 41, and gave moments to 30 of 43 that have no magnetic order. Its competing phases and elements may have used any of our builds. Put on one zero, their energies agreed within 0.13 meV per atom in nine of ten, but about one magnetic run in fifty ended in another state."}, "notes": ["The moments are spins alone, and a site's is that within a sphere whose radius is about 0.4 of its atom's shortest bond.", "r²SCAN leaves the 4f electron of trivalent Ce at the Fermi level, which can make an insulator a metal. A partly filled 4f shell has several states in r²SCAN, and a calculation can end in one that is up to 0.1 eV per atom above the lowest.", "r²SCAN can give a metal moments that are too large, or that the real one lacks, and can choose the wrong order.", "The moment on Ce is the spin alone, without the orbital moment, which opposes the spin and is usually larger."], "caution": "Some of these results are doubtful; see the notes after them.", "values": {"magnetic_order": "antiferromagnetic", "kind_of_order_is_decided_in_this_method": true, "net_moment_μB_per_formula_unit": 0.0, "site_moments_μB": {"Ce": [1.07, -1.07]}, "list_of_orders": [{"order": "the ground state's order (spins opposed in all of the Ce–Ce pairs at 4.87 Å and all at 7.57 Å)", "energy_meV_per_magnetic_atom": -9.3}, {"order": "spins opposed in half of the Ce–Ce pairs at 4.87 Å and all at 7.57 Å", "energy_meV_per_magnetic_atom": -3.6}, {"order": "spins opposed in half of the Ce–Ce pairs at 4.87 Å and none at 7.57 Å", "energy_meV_per_magnetic_atom": -2.1}, {"order": "spins opposed in all of the Ce–Ce pairs at 4.87 Å and none at 7.57 Å", "energy_meV_per_magnetic_atom": -1.9}, {"order": "parallel spins", "energy_meV_per_magnetic_atom": 0}]}, "structure": {"cell": {"a": 4.867, "c": 7.567}, "sites": [["Li", "1a", 0, 0, 0], ["Ce", "1d", 0.5, 0.5, 0.5], ["Cd", "1b", 0, 0, 0.5], ["Cd", "1c", 0.5, 0.5, 0], ["Cd", "4i", 0, 0.5, 0.2227]], "relaxed_in": "r²SCAN", "starting_structure": "a calculated one from the Open Quantum Materials Database"}, "ground_state": {"method": "r²SCAN", "program": "dft", "energy_above_hull_meV_per_atom": 25}, "notes_on_the_results": {"notes": ["By their coarse meshes of k-points, the list's energies can be several meV off.", "Spins are opposed in all of the Ce–Ce pairs at 4.87 Å and in none at 6.88 Å. The spins form alternating (111) layers, 3.1 Å apart.", "This is the lowest state found from seven collinear starts. The list's distances and energies, per Ce, are from rougher runs with fewer k-points, on the structure relaxed from parallel spins. With the full k-points, and relaxed only where that promised a gain, this state lies 10.5 meV per Ce below parallel spins. Relaxing this order promised next to no gain, so its structure is the one to which the parallel start relaxed. The list leaves out further states, from +1.8 up."]}}